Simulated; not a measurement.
{"series": "A metal's adatom takes a ligand from the terrace and desorbs (the metal and its face: Cu on Cu(100); the element that it takes: Br; the atoms of that element that it already has: 1; its other ligands, which are O atoms: 0)", "what_changes": "the atoms of that element on the cell's terrace", "about": "These values are gathered from the members' own records, and the series may have further members that aren't given here. A pair of members is compared in the methods that have both. The methods disagree on it if two put it in opposite orders, each by more than any stated margin, and it's otherwise too close to tell if one is within that margin. Signs are counted likewise. A percentage is null where the mean size is within the margin. Agreement between methods doesn't show that they're right.", "quantities": [{"quantity": "the barrier to the ligand's uptake, from the lowest earlier minimum, in eV", "methods_and_checks": ["Plane-wave PAW DFT on slabs in the DFT code, with no zero-point terms. A learned potential proposed the structures, r²SCAN+rVV10 converged them, and any other method is a single point on those. This sort of step hasn't been checked against measurements. In a related check of 14 measured bonds of H, O, Cl and I atoms to metals, r²SCAN+rVV10 overbound by a mean 12% (28% in the four with a halogen), where RPBE erred by 5%. RPBE has no dispersion term, so can put a state that dispersion binds, as it does a large adsorbed molecule, far too high. The methods' agreement is therefore also counted without it. Each member's path starts from just one arrangement. So a difference of several tenths of an eV, or as much as a barrier itself, may only reflect the side from which the ligand comes, or a missed path."], "members": [{"member": "1", "note": "Its own record lists a doubt. One of its adsorbed product's ligands still sits in a hollow of the terrace. The barrier counts from before a move of 1.0 Å to the path's start, whose own saddle wasn't located. ", "r²SCAN+rVV10": 0.17, "rev-vdW-DF2": 0.15, "RPBE": 0.14}, {"member": "4", "note": "Its own record lists a doubt. It counts from a form of the surface 0.12 eV below the prepared one. The barrier's saddle is that of the approach across the terrace, with the new bond's atoms still 4.2 Å apart.", "r²SCAN+rVV10": 0.37, "rev-vdW-DF2": 0.31, "RPBE": 0.3}], "agreement": {"margin": 0.03, "all methods but RPBE": {"on_each_member's_sign": {"agree": 2, "disagree": 0}, "on_each_pair's_order": {"agree": 1, "disagree": 0}}, "all methods": {"on_each_member's_sign": {"agree": 2, "disagree": 0}, "on_each_pair's_order": {"agree": 1, "disagree": 0}}, "rev-vdW-DF2 against r²SCAN+rVV10": {"on_each_member's_sign": {"agree": 2, "disagree": 0}, "on_each_pair's_order": {"agree": 1, "disagree": 0}, "mean_difference": -0.04, "mean_absolute_difference_as_percent_of_the_mean_size": 14.8, "mean_absolute_difference_in_changes_between_members_as_percent_of_their_mean_size": 20.0}, "RPBE against r²SCAN+rVV10": {"on_each_member's_sign": {"agree": 2, "disagree": 0}, "on_each_pair's_order": {"agree": 1, "disagree": 0}, "mean_difference": -0.05, "mean_absolute_difference_as_percent_of_the_mean_size": 18.5, "mean_absolute_difference_in_changes_between_members_as_percent_of_their_mean_size": 20.0}}}, {"quantity": "the reaction energy of the ligand's uptake, to the lowest adsorbed product found, in eV", "methods_and_checks": ["Plane-wave PAW DFT on slabs in the DFT code, with no zero-point terms. A learned potential proposed the structures, r²SCAN+rVV10 converged them, and any other method is a single point on those. This sort of step hasn't been checked against measurements. In a related check of 14 measured bonds of H, O, Cl and I atoms to metals, r²SCAN+rVV10 overbound by a mean 12% (28% in the four with a halogen), where RPBE erred by 5%. RPBE has no dispersion term, so can put a state that dispersion binds, as it does a large adsorbed molecule, far too high. The methods' agreement is therefore also counted without it."], "members": [{"member": "1", "note": "Its own record lists a doubt. One of its adsorbed product's ligands still sits in a hollow of the terrace.", "r²SCAN+rVV10": 0.09, "rev-vdW-DF2": 0.09, "RPBE": 0.1}, {"member": "4", "note": "Its own record lists a doubt. It counts from a form of the surface 0.12 eV below the prepared one.", "r²SCAN+rVV10": 0.05, "rev-vdW-DF2": 0.02, "RPBE": -0.02}], "agreement": {"margin": 0.03, "all methods but RPBE": {"on_each_member's_sign": {"agree": 1, "disagree": 0, "too_close_to_tell": 1}, "on_each_pair's_order": {"agree": 1, "disagree": 0}}, "all methods": {"on_each_member's_sign": {"agree": 1, "disagree": 0, "too_close_to_tell": 1}, "on_each_pair's_order": {"agree": 1, "disagree": 0}}, "rev-vdW-DF2 against r²SCAN+rVV10": {"on_each_member's_sign": {"agree": 1, "disagree": 0, "too_close_to_tell": 1}, "on_each_pair's_order": {"agree": 1, "disagree": 0}, "mean_difference": -0.015, "mean_absolute_difference_as_percent_of_the_mean_size": 21.4, "mean_absolute_difference_in_changes_between_members_as_percent_of_their_mean_size": 75.0}, "RPBE against r²SCAN+rVV10": {"on_each_member's_sign": {"agree": 1, "disagree": 0, "too_close_to_tell": 1}, "on_each_pair's_order": {"agree": 1, "disagree": 0}, "mean_difference": -0.03, "mean_absolute_difference_as_percent_of_the_mean_size": 57.1, "mean_absolute_difference_in_changes_between_members_as_percent_of_their_mean_size": 200.0}}}, {"quantity": "the desorption energy of the lowest adsorbed product found, in eV", "methods_and_checks": ["Plane-wave PAW DFT on slabs in the DFT code, with no zero-point terms. A learned potential proposed the structures, r²SCAN+rVV10 converged them, and any other method is a single point on those. This sort of step hasn't been checked against measurements. In a related check of 14 measured bonds of H, O, Cl and I atoms to metals, r²SCAN+rVV10 overbound by a mean 12% (28% in the four with a halogen), where RPBE erred by 5%. RPBE has no dispersion term, so can put a state that dispersion binds, as it does a large adsorbed molecule, far too high. The methods' agreement is therefore also counted without it."], "members": [{"member": "1", "note": "Its own record lists a doubt. One of its adsorbed product's ligands still sits in a hollow of the terrace.", "r²SCAN+rVV10": 3.96, "rev-vdW-DF2": 3.29, "RPBE": 2.03}, {"member": "4", "note": "Its own record lists a doubt.", "r²SCAN+rVV10": 3.89, "rev-vdW-DF2": 3.29, "RPBE": 1.92}], "agreement": {"margin": 0.03, "all methods but RPBE": {"on_each_member's_sign": {"agree": 2, "disagree": 0}, "on_each_pair's_order": {"agree": 0, "disagree": 0, "too_close_to_tell": 1}}, "all methods": {"on_each_member's_sign": {"agree": 2, "disagree": 0}, "on_each_pair's_order": {"agree": 0, "disagree": 0, "too_close_to_tell": 1}}, "rev-vdW-DF2 against r²SCAN+rVV10": {"on_each_member's_sign": {"agree": 2, "disagree": 0}, "on_each_pair's_order": {"agree": 0, "disagree": 0, "too_close_to_tell": 1}, "mean_difference": -0.635, "mean_absolute_difference_as_percent_of_the_mean_size": 16.2, "mean_absolute_difference_in_changes_between_members_as_percent_of_their_mean_size": 100.0}, "RPBE against r²SCAN+rVV10": {"on_each_member's_sign": {"agree": 2, "disagree": 0}, "on_each_pair's_order": {"agree": 1, "disagree": 0}, "mean_difference": -1.95, "mean_absolute_difference_as_percent_of_the_mean_size": 49.7, "mean_absolute_difference_in_changes_between_members_as_percent_of_their_mean_size": 57.1}}}, {"quantity": "the reaction energy, to the product in the gas, in eV", "methods_and_checks": ["Plane-wave PAW DFT on slabs in the DFT code, with no zero-point terms. A learned potential proposed the structures, r²SCAN+rVV10 converged them, and any other method is a single point on those. This sort of step hasn't been checked against measurements. In a related check of 14 measured bonds of H, O, Cl and I atoms to metals, r²SCAN+rVV10 overbound by a mean 12% (28% in the four with a halogen), where RPBE erred by 5%. RPBE has no dispersion term, so can put a state that dispersion binds, as it does a large adsorbed molecule, far too high. The methods' agreement is therefore also counted without it."], "members": [{"member": "1", "note": "Its own record lists a doubt. One of its adsorbed product's ligands still sits in a hollow of the terrace.", "r²SCAN+rVV10": 4.04, "rev-vdW-DF2": 3.38, "RPBE": 2.13}, {"member": "4", "note": "Its own record lists a doubt. It counts from a form of the surface 0.12 eV below the prepared one.", "r²SCAN+rVV10": 3.94, "rev-vdW-DF2": 3.31, "RPBE": 1.9}], "agreement": {"margin": 0.03, "all methods but RPBE": {"on_each_member's_sign": {"agree": 2, "disagree": 0}, "on_each_pair's_order": {"agree": 1, "disagree": 0}}, "all methods": {"on_each_member's_sign": {"agree": 2, "disagree": 0}, "on_each_pair's_order": {"agree": 1, "disagree": 0}}, "rev-vdW-DF2 against r²SCAN+rVV10": {"on_each_member's_sign": {"agree": 2, "disagree": 0}, "on_each_pair's_order": {"agree": 1, "disagree": 0}, "mean_difference": -0.645, "mean_absolute_difference_as_percent_of_the_mean_size": 16.2, "mean_absolute_difference_in_changes_between_members_as_percent_of_their_mean_size": 30.0}, "RPBE against r²SCAN+rVV10": {"on_each_member's_sign": {"agree": 2, "disagree": 0}, "on_each_pair's_order": {"agree": 1, "disagree": 0}, "mean_difference": -1.98, "mean_absolute_difference_as_percent_of_the_mean_size": 49.5, "mean_absolute_difference_in_changes_between_members_as_percent_of_their_mean_size": 130.0}}}]}